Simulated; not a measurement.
{"formula": "NaPb2VF8", "space_group": "P-1", "property": "relaxed structure and formation energy", "method": {"name": "r²SCAN+U (U = 1 eV on V)", "program": "dft", "known_error": "On oxides and halides with a U in our tests, it missed measured formation enthalpies by 0.03 eV per atom and volumes by 1% on average. Its competing phases and elements may have used any of our builds. Put on one zero, their energies agreed within 0.13 meV per atom in nine of ten, but about one magnetic run in fifty ended in another state."}, "notes": ["The values with spin–orbit coupling rest on a further run, with no atom moved and the spins started along c. All the others leave it out. In our tests on four compounds of Pb, formation energies lay 0.12 eV per atom below measured enthalpies on average without the coupling, and 0.03 below with it.", "The hull is built from a list of measured and predicted phases of these elements, in the same method. Most of those were relaxed by a learned potential and then loosely by DFT, which in a few left the potential's cell as it was.", "The energies of the metals with a U, and of O₂, F₂ and Cl₂, each have a shift that is fitted to measured formation enthalpies.", "In our tests on fluorides of Cr and Co, the method favoured the metal's higher valence by about 0.2 eV per metal atom, which bears on the energy above the hull.", "A label such as F1 counts that element's sites, in the structure's order.", "The formation energy is relative to bcc Na, fcc Pb, V's fitted energy and F₂'s fitted energy.", "Our list of phases has no other structure of this formula, so none was compared.", "Its gap is called direct or indirect in the zone of the magnetic cell, which is twice as large as the crystal's primitive cell and folds its bands.", "In our tests on five chlorides and bromides, the gap in r²SCAN with a U was up to 1.5 eV too narrow. We have tested no fluoride, whose gap may be several eV too narrow.", "r²SCAN+U can choose the wrong magnetic order, or give one to a crystal that really has none."], "caution": "Some of these results are doubtful; see the notes after them.", "structure": {"cell": {"a": 4.395, "b": 5.567, "c": 7.284, "alpha": 87.2, "beta": 88.56, "gamma": 89.35}, "sites": [["Na", "1a", 0, 0, 0], ["Pb", "2i", 0.3669, 0.5037, 0.7498], ["V", "1b", 0, 0, 0.5], ["F", "2i", 0.2152, 0.235, 0.3223], ["F", "2i", 0.2288, 0.0545, 0.7159], ["F", "2i", 0.252, 0.728, 0.4406], ["F", "2i", 0.274, 0.6693, 0.0453]], "relaxed_in": "r²SCAN+U (U = 1 eV on V)", "before_relaxation": {"source": "a calculated one from the Alexandria database", "space_group": "P-1", "cell": {"a": 5.044, "b": 5.376, "c": 7.482, "alpha": 88.94, "beta": 89.74, "gamma": 88.89}, "sites": [["Na", "1a", 0, 0, 0], ["Pb", "2i", 0.4486, 0.5151, 0.7472], ["V", "1b", 0, 0, 0.5], ["F", "2i", 0.1501, 0.234, 0.3171], ["F", "2i", 0.1872, 0.1319, 0.7132], ["F", "2i", 0.2904, 0.7558, 0.4583], ["F", "2i", 0.3066, 0.6969, 0.0291]]}}, "values": {"formation_energy_eV_per_atom": -2.827, "energy_above_hull_meV_per_atom": 48, "band_gap_eV": 1.92, "gap_is_direct": false, "least_direct_gap_eV": 1.97, "density_g_per_cm3": 5.98, "volume_Å3_per_atom": 14.83, "magnetic_order": "antiferromagnetic", "kind_of_order_is_decided_in_this_method": true, "net_moment_μB_per_formula_unit": 0.0, "formation_energy_with_spin_orbit_eV_per_atom": -2.764, "band_gap_with_spin_orbit_eV": 1.91, "dimensions_of_bonding": 3, "is_polar": false, "nearest_neighbours_Å": {"V–F": 1.93, "Na–F": 2.2, "Pb–F": 2.36}, "neighbours": {"Na": "6 F (2 at 2.20, 2 at 2.29 and 2 at 2.93 Å)", "Pb": "6 F at 2.36 to 2.60 Å [1 more F at 2.97 Å]", "V": "6 F (4 at 1.93 and 2 at 2.02 Å) [VF₆ octahedron, angles 81 to 99°]", "F1": "1 V at 2.02 Å, 1 Pb at 2.39 Å (V–F–Pb 150°) and 1 Na at 2.93 Å", "F2": "1 V at 1.93 Å, 1 Na at 2.29 Å and 1 Pb at 2.60 Å", "F3": "1 V at 1.93 Å and 2 Pb at 2.53 and 2.58 Å", "F4": "1 Na at 2.20 Å and 2 Pb at 2.36 and 2.41 Å"}, "shortest_distances_of_other_pairs_Å": {"Pb–V": 3.62, "Na–Pb": 3.64, "Na–V": 3.64, "Pb–Pb": 3.8}, "lowest_mixture_of_other_formulas": [{"formula": "Pb5V3F19", "space_group": "Cm", "share_of_atoms": 0.5, "formation_energy_eV_per_atom": -2.87, "structure_is_from": "the Materials Project"}, {"formula": "Na3VF6", "space_group": "P2_1/c", "share_of_atoms": 0.278, "formation_energy_eV_per_atom": -3.127, "structure_is_from": "the Materials Project"}, {"formula": "PbF2", "space_group": "Fm-3m", "share_of_atoms": 0.222, "formation_energy_eV_per_atom": -2.571, "structure_is_from": "the Materials Project"}], "energy_above_that_mixture_meV_per_atom": 48}, "notes_on_the_results": {"notes": ["DFT reaches this structure both by itself and after a learned potential has taken the relaxation's first steps. No distortion of lower symmetry was looked for, except any that an order of spins or orbitals brings, so the crystal may be unstable against one.", "The crystal's relaxation moved far from the starting structure.", "Through its 6 F, Na shares edges with 2 V, and corners with 8 Pb. Through its 6 F, Pb shares edges with 2 Pb, and corners with 4 Na and 4 V. Through its 6 F, V shares edges with 2 Na, and corners with 8 Pb.", "Against the structure on which the magnetic orders were first compared, the lowest one's relaxation strains the crystal by up to 2.9% and shifts atoms by up to 0.12 Å.", "Occupations of the d shells' natural orbitals, out of 1 for each spin, with U = 1 eV on V: V, majority 0.99 × 2, 0.23, 0.18, 0.11 and minority 0.19, 0.16, 0.09, 0.07 × 2.", "The electrons with a U may settle in several states, and this is the lowest that a search found in this cell."]}, "run_times": {"relaxation_and_ground_state": ["The learned potential PET-OMat, first guess at the structure, which DFT may not use (12 atoms): 10 s on 4 vCPUs (Intel Xeon).", "r²SCAN+U single point, 8 runs (12 atoms): from 11 s (60 k-points, light settings) to 67 s (48 k-points, spin-polarised) on 4 vCPUs (Intel Xeon), summing to 4.8 min.", "r²SCAN+U single point, 19 runs (spin-polarised): from 11 s (24 atoms, 18 k-points, light settings) to 88 s (24 atoms, 120 k-points) on 16 vCPUs (Intel Xeon), summing to 9.5 min.", "r²SCAN+U search for the lowest filling of the orbitals, 3 runs (spin-polarised, light settings): from 60 s (24 atoms, 8 k-points) to 4.5 min (12 atoms, 18 k-points) on 4 vCPUs (Intel Xeon), summing to 9.2 min.", "r²SCAN+U relaxation, 6 runs (spin-polarised): from 14 s (12 atoms, 36 k-points, 2 steps) to 84 s (24 atoms, 30 k-points, 19 steps) on 16 vCPUs (Intel Xeon), summing to 4.5 min.", "r²SCAN+U single point with band energies, 3 runs (24 atoms, spin-polarised): from 15 s (18 k-points, bands at 14 k-points) to 54 s (120 k-points, bands at 107 k-points) on 16 vCPUs (Intel Xeon), summing to 1.9 min.", "r²SCAN+U+SOC single point with band energies (24 atoms, 18 k-points, bands at 14 k-points): 64 s on 16 vCPUs (Intel Xeon).", "Together these used 5.5 vCPU-hours."]}}